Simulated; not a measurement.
{"kind": "a ferroelectric domain wall's energy and its barrier to moving", "material": "ZnO", "phase": "wurtzite (P6₃mc), whose non-polar parent has flat hexagonal layers. That phase is assumed, and needn't be the stable one, nor switch in practice", "condition": "on its own relaxed lattice", "wall": "180° wall on (21-30), an IDB* with a kink every 2½ cells, whose step moves those kinks", "method": "Plane-wave PAW DFT at 0 K, with no applied field and no zero-point energy, in our DFT code, whose builds are named with the runs below. The main method is r²SCAN+rVV10, on whose forces the structures were relaxed. The periodic cell has 108 sites and two walls, and is 29 Å long. Its first two vectors are the single domain's, and its third was free. The two domains were joined at a plane and relaxed, from 3 starts. The learned potential PET-MAD then relaxed 15 shaken or shifted copies of one wall, and DFT tried 1 of the other forms that it found. The step is a climbing elastic band of 7 images, on which one wall moves by 1.06 Å to its next like place, everywhere at once. PET-MAD relaxed 4 starting paths, and DFT 1 of them, with steps that the potential proposed. All that was done again in r²SCAN and PBEsol, each from its own relaxed crystal. The values in LDA and HSE06 are single points on the main method's structures, stretched to each one's own lattice, which tend to agree better than separate relaxations would. Our DFT code's energies are on a 4×2×1 k-mesh through Γ, where the relaxations had it shifted, at a cutoff of 540 eV (510 in HSE06). Its search for lower electronic states was on for each of those points, which were closed shells, without spin. A real wall moves far more easily, by small nuclei and with the help of heat.", "numerical_checks": "In a few early wurtzites and PbTiO₃, VASP's wall energies and barriers on the same structures lay within 3% of these. In 19 walls a search three times as wide changed no energy by over 0.1%, and lowered no barrier by over 3.4 mJ/m² (7%). In short cells of 17 wurtzites and PbTiO₃ the RPA's wall energies lay 3 to 14% over r²SCAN's, and its barriers within 9%. In AgI, CuI and CuBr its energies were 25 to 290% higher, and its barriers up to 41%. In nine fluorites its energies lay within 3%, but for the Pbca wall's, which were about 10 mJ/m² (35 to 71%) lower, and its barriers were up to 54% higher. In longer cells GaN's values moved by under 1%, and the energy and barrier of PbTiO₃'s 90° wall by 1.5 and 11%.", "series": ["Domain walls in ZnO, on its own relaxed lattice, changing the wall", "The 180° wall on (21-30), an IDB* with a kink every 2½ cells, whose step moves those kinks, in bulk ZnO that is strained across its polar axis, changing the biaxial strain", "The 180° wall on (21-30), an IDB* with a kink every 2½ cells, whose step moves those kinks, in crystals of the wurtzite family on their own lattices, changing the crystal"], "lab_check": "No measured barrier or binding energy was found, nor any directly measured wall energy, so those are unchecked. The main method met five of six marks on walls' structure and gap, which were set beforehand. At GaN's (10-10) wall one domain's Ga layers lie 7.5 pm along c from the other's N layers, against a measured 8 ± 1 (7% less), and the wall expands by 4.7 pm, against 0 ± 4, which is the miss (1.7% of the planes' spacing; Labat et al., doi:10.1021/acsnano.5b03857). That plane is lower than (11-20), as is seen. The gap there is unchanged within 0.4%, where luminescence suggests a fall of 0.55% (arXiv:1607.04036). That met its mark only barely, so small changes of a gap shouldn't be trusted. In GaN with 31% Sc, the steps between facing columns are 2% larger for the metals, and 15% smaller for N, than those imaged in a film that its authors modelled at that share (arXiv:2312.08645).", "wall_energy_mJ_per_m2": {"r²SCAN+rVV10": 208.9, "r²SCAN": 189.0, "PBEsol": 182.4, "LDA": 211.9, "HSE06": 164.6}, "barrier_to_one_step_mJ_per_m2": {"r²SCAN+rVV10": 88.7, "r²SCAN": 87.4, "PBEsol": 86.8, "LDA": 96.3, "HSE06": 87.2}, "agreement": "The methods agree on the sign of the wall's energy, and span 22% of the largest value. The methods agree on the sign of the barrier, and span 10% of the largest value.", "frame": "The wall lies in the xy plane, with the domain A above it and B below, and a step moves it upwards, so that B grows. From the non-polar parent, A's cations are shifted against its anions towards +x, and B's towards −x, and at a 90° wall both towards +z as well. A row is a line of atoms along x.", "in_r²SCAN+rVV10": {"single_domain": {"lattice_Å": {"a": 3.226, "c": 5.195}, "change_of_polarisation_as_the_wall_passes_by_Berry_phases_µC_per_cm2": 170.3}, "expansion_across_the_wall_pm": 8, "offset_of_A's_cation_lattice_from_B's_along_x_and_y_pm": [69, -1], "rows_across_the_wall": {"columns": "element, height above the wall (Å), shift along x (Å) from the middle of its three anions in the basal plane and the two along c", "rows": ["Zn -6.7 -0.625", "Zn -6.0 -0.626", "Zn -5.6 -0.625", "Zn -4.9 -0.624", "Zn -4.6 -0.628", "Zn -3.9 -0.627", "Zn -3.5 -0.628", "Zn -2.8 -0.620", "Zn -2.5 -0.622", "Zn -1.8 -0.614", "Zn -1.4 -0.474", "Zn -0.7 -0.466", "Zn -0.4 -0.467", "Zn 0.4 0.466", "Zn 0.7 0.466", "Zn 1.4 0.474", "Zn 1.8 0.614", "Zn 2.5 0.622", "Zn 2.8 0.620", "Zn 3.5 0.629", "Zn 3.9 0.627", "Zn 4.6 0.628", "Zn 4.9 0.624", "Zn 5.6 0.626", "Zn 6.0 0.625", "Zn 6.7 0.625", "Zn 7.0 0.625"]}, "bonds_and_charges": {"about": "An ion's neighbours are the counter-ions within 1.27 times the mean of its three shortest bonds.", "in_a_domain": {"Zn": {"ions_by_number_of_neighbours": {"4": 2}, "shortest_mean_longest_bond_Å": [1.964, 1.967, 1.973], "least_and_most_Bader_charge": [1.29, 1.29]}, "O": {"least_and_most_Bader_charge": [-1.29, -1.29]}}, "within_2.9_Å_of_the_wall": {"Zn": {"ions_by_number_of_neighbours": {"4": 12}, "shortest_mean_longest_bond_Å": [1.931, 1.965, 2.029], "least_and_most_Bader_charge": [1.29, 1.29]}, "O": {"least_and_most_Bader_charge": [-1.3, -1.29]}}, "the_same_at_the_top_of_the_step": {"Zn": {"ions_by_number_of_neighbours": {"4": 11}, "shortest_mean_longest_bond_Å": [1.915, 1.974, 2.441], "least_and_most_Bader_charge": [1.28, 1.3]}, "O": {"least_and_most_Bader_charge": [-1.3, -1.29]}}}, "step": {"wall's_area_in_the_cell_Å2": 44.3, "images'_energies_meV": [0, 139, 245, 226, 245, 178, 54, 1, 0], "share_of_the_step's_dipole_by_formal_charges": [0.0, 0.17, 0.36, 0.51, 0.64, 0.79, 0.91, 0.99, 1.0], "furthest_move": "Zn, by 0.61 Å", "order": "The cell's 2 moving rows go one after another.", "field_that_would_tilt_every_image_below_the_start_to_first_order_MV_per_cm": 16.0}}, "in_r²SCAN": {"lattice_Å": {"a": 3.236, "c": 5.211}, "change_of_polarisation_as_the_wall_passes_by_Berry_phases_µC_per_cm2": 169.3}, "in_PBEsol": {"lattice_Å": {"a": 3.23, "c": 5.213}, "change_of_polarisation_as_the_wall_passes_by_Berry_phases_µC_per_cm2": 170.6}, "band_edges": {"about": "On the k-mesh, with the potentials lined up in the middles of the domains.", "r²SCAN+rVV10": {"gap_of_a_single_domain_eV": 1.213, "gap_of_the_cell_with_walls_eV": 1.208, "shifts_of_its_valence_and_conduction_edges_eV": [0.03, 0.03]}, "HSE06": {"gap_of_a_single_domain_eV": 2.524, "gap_of_the_cell_with_walls_eV": 2.529, "shifts_of_its_valence_and_conduction_edges_eV": [0.02, 0.03]}}, "structure_in_r²SCAN+rVV10": {"about": "The atoms within 5.5 Å of the plane where the domains were joined, in Å.", "cell": [[5.195, 0.0, 0.0], [0.0, 8.535, 0.0], [0.0, 3.037, 28.664]], "atoms": ["Zn -0.348 0.001 -4.959", "O 2.874 0.000 -4.962", "Zn 2.247 1.829 -4.619", "O 0.276 1.832 -4.614", "Zn -0.349 5.491 -3.911", "O 2.874 5.485 -3.911", "Zn 2.247 7.311 -3.558", "O 0.276 7.316 -3.552", "Zn -0.344 2.441 -2.849", "O 2.878 2.442 -2.860", "Zn 2.252 4.266 -2.497", "O 0.280 4.269 -2.503", "Zn -0.340 7.931 -1.783", "O 2.881 7.922 -1.796", "Zn 2.287 1.212 -1.476", "O 0.261 1.218 -1.460", "Zn -0.305 4.904 -0.757", "O 2.861 4.886 -0.753", "Zn 2.293 6.697 -0.399", "O 0.264 6.712 -0.387", "Zn 0.300 1.838 0.402", "O 2.329 1.822 0.391", "Zn 2.898 3.631 0.758", "O -0.268 3.649 0.754", "Zn 0.306 7.323 1.479", "O 2.332 7.316 1.464", "Zn 2.933 0.603 1.786", "O -0.288 0.612 1.800", "Zn 0.341 4.269 2.498", "O 2.312 4.266 2.504", "Zn 2.937 6.094 2.853", "O -0.286 6.093 2.864", "Zn 0.346 1.223 3.562", "O 2.316 1.218 3.556", "Zn 2.942 3.044 3.911", "O -0.282 3.050 3.912", "Zn 0.346 6.705 4.623", "O 2.316 6.702 4.618", "Zn 2.940 8.533 4.962", "O -0.281 8.534 4.965"]}, "run_times": ["r²SCAN+rVV10 relaxation of the unit cell in our DFT code, with starts or steps proposed by the learned potential PET-MAD, and its Berry phases (4 atoms): 22 s on 8 vCPUs (AMD EPYC).", "r²SCAN+rVV10 relaxations and elastic bands of a clean wall in our DFT code, with starts or steps proposed by the learned potential PET-MAD (108 atoms): 1,025 s on 8 vCPUs (AMD EPYC).", "r²SCAN+rVV10 single points in our DFT code, with a search for lower electronic states (108 atoms): 145 s on 8 vCPUs (AMD EPYC).", "LDA relaxation of the unit cell in our DFT code, with starts or steps proposed by the learned potential PET-MAD, and its Berry phases (4 atoms): 22 s on 8 vCPUs (AMD EPYC).", "LDA single points in our DFT code, with a search for lower electronic states (108 atoms): 75 s on 8 vCPUs (AMD EPYC).", "HSE06 relaxation of the unit cell in our DFT code, with starts or steps proposed by the learned potential PET-MAD (4 atoms): 25 s on 8 vCPUs (AMD EPYC).", "HSE06 single points in our DFT code, with a search for lower electronic states (108 atoms): 45 s on one H200.", "r²SCAN relaxation of the unit cell in our DFT code, with starts or steps proposed by the learned potential PET-MAD, and its Berry phases (4 atoms): 23 s on 8 vCPUs (AMD EPYC).", "r²SCAN relaxations and elastic bands of a clean wall in our DFT code, with starts or steps proposed by the learned potential PET-MAD (108 atoms): 1,547 s on 8 vCPUs (AMD EPYC).", "r²SCAN single points in our DFT code, with a search for lower electronic states (108 atoms): 102 s on 8 vCPUs (AMD EPYC).", "PBEsol relaxation of the unit cell in our DFT code, with starts or steps proposed by the learned potential PET-MAD, and its Berry phases (4 atoms): 19 s on 8 vCPUs (AMD EPYC).", "PBEsol relaxations and elastic bands of a clean wall in our DFT code, with starts or steps proposed by the learned potential PET-MAD (108 atoms): 1,642 s on 8 vCPUs (AMD EPYC).", "PBEsol single points in our DFT code, with a search for lower electronic states (108 atoms): 74 s on 8 vCPUs (AMD EPYC)."]}